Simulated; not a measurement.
{"material": "amorphous SiO₂/largely crystalline HfO₂ with an oxide layer of Ho", "family": "dipole layers between amorphous silica and largely crystalline hafnia", "design": {"dopant": "Ho", "codopant": null, "share": 50}, "added_cations_1e14_per_cm2": {"Ho": 7.26}, "method": "Learned potentials made this structure. NEP89 quenched the two films, and PET-MAD relaxed them, and then, with every mass set to 25 u, melted the middle of the stack at 5000 K, held it at 3200 K for 4.5 ps, cooled it to 1400 K in 9 ps and then to 100 K, and relaxed it. r²SCAN in our DFT code at 500 eV (PAW, Γ point, dipole correction) then relaxed it for up to 12 steps, towards 0.12 eV/Å. Atoms tagged 0 stayed where the potentials put them, and those tagged 2 moved as one body. The undoped stacks' and crystalline oxides' values were calculated beforehand in our DFT code, with the same PAW files. A threshold shift is the vacuum step of a blank, which is the same stack with a layer of HfO₂, less this stack's. The learned potential is poor for open 4f shells, so it melted Y in place of Ho, and only the DFT relaxation tells the two apart. There Ho is trivalent, with its 4f electrons held in the core, so their levels are left out of the gap.", "check_against_measurements": "This method missed its check: for six elements, differences between mean shifts were 0.32 V off, where 0.25 was allowed and predicting no change gives 0.44. That supports a large change's direction, and not its size. The other quantities are unchecked. No measured shift was compared for Ho.", "limits": "There is no silicon channel, gate metal or fixed charge, and the layer was put at the interface by hand. The potentials have no explicit long-range electrostatics. PET-MAD's energies favour large dipoles more than r²SCAN's do, so it probably exaggerates differences between layers. The slab's free faces can set its gap. The melt's height is fixed by an assumed volume for each oxide, which the added thickness mostly repeats.", "note": "This is one small glass. Its step scatters from glass to glass by 0.6 to 1.2 V, depending on the layer, so only the mean of many is a prediction. A state's shares are as our DFT code divides it among the atoms, and another division would give other shares.", "caution": "Some of these results are doubtful; see the notes after them.", "zero_of_the_shifts": "The blank only adds HfO₂ to HfO₂, which should shift nothing, yet its vacuum step lies 0.26 ± 0.05 V from that of the stack with no layer, for an unknown cause. So the zero of these shifts is unsure by about that much, and those from the blank were mostly more negative than the measured ones.", "threshold_shift_of_all_cells_V": {"mean": -0.288, "standard_error": 0.065, "cells": 128, "mean_from_the_stack_with_no_layer": -0.023}, "r2SCAN": {"vacuum_step_hafnia_less_silica_eV": 0.207, "slab_gap_eV": 4.101, "highest_filled_state_shares": {"O": 0.95, "Si": 0.0, "Hf": 0.03, "Ho": 0.01}, "lowest_empty_state_shares": {"O": 0.67, "Si": 0.22, "Hf": 0.01, "Ho": 0.1}, "threshold_shift_V": -0.661, "largest_force_left_eV_per_angstrom": 0.045, "dopants": {"Ho": {"effective_coordination_number": 5.09, "oxygen_bond_angstrom": 2.23, "share_of_its_oxygens_on_Si": 0.5, "share_of_its_oxygens_on_Hf": 0.54}}, "Si_O_Si_bridges": 41, "oxygens_on_one_Si": 14, "O_O_bonds": 0}, "structure_from_the_learned_potentials": {"cell_angstrom": [10.5, 10.5, 30.0], "elements": "O O Si Si Si O O O Si O O Si O O Si O Si O Si Si O O O O O Si O Si O O O O Si O Si Si O O Si O O O O Si O O O O O O Si O O Si O O O O O O Si O Si O Si Si O O O Si Si O O O O O O O Hf O O Hf O Hf O Hf Hf O Hf O Hf Hf O O Hf O O O Hf O O O O O O Hf O O Hf O O Hf O O Hf O Hf O Hf O Hf Hf Hf O Hf O Hf O O O Hf O O O O O O O O O Hf O O Hf Ho O Ho O Ho O O Ho Ho O O O O O O Ho O Ho Ho O", "tags": "11100011100110011011101000011110000000100010011110101111001111101011100022111121112122111221121122212221122111211111211112212211121212112211111211111111111111111111", "positions_angstrom": [[1.183, 0.046, 10.787], [8.713, 2.214, 10.637], [10.454, 9.517, 10.736], [5.177, 0.056, 7.228], [10.236, 8.836, 7.613], [8.065, 0.122, 8.927], [4.832, 0.857, 13.565], [9.851, 3.055, 15.832], [4.827, 9.803, 13.977], [1.141, 4.42, 8.007], [4.697, 5.555, 6.047], [1.476, 6.96, 11.343], [4.067, 7.343, 15.436], [2.021, 5.082, 5.642], [1.091, 3.98, 6.441], [1.653, 2.543, 10.52], [2.773, 8.306, 15.398], [6.965, 6.523, 7.19], [8.126, 0.736, 10.444], [4.89, 4.218, 9.77], [1.125, 6.172, 9.93], [5.476, 10.496, 8.79], [7.879, 6.58, 9.628], [4.266, 1.364, 6.828], [8.49, 2.088, 7.198], [3.159, 6.142, 6.173], [2.283, 10.496, 5.857], [4.45, 7.29, 12.089], [3.006, 7.443, 11.295], [1.648, 5.242, 15.121], [6.028, 4.764, 10.86], [9.384, 10.019, 6.817], [2.674, 8.983, 6.371], [4.204, 9.258, 6.948], [2.622, 1.268, 6.841], [8.585, 3.684, 6.854], [8.774, 4.814, 8.034], [2.877, 6.382, 7.76], [2.176, 1.105, 10.06], [6.706, 0.15, 6.621], [2.934, 7.616, 5.489], [1.292, 8.655, 7.202], [10.024, 6.461, 18.744], [8.154, 0.487, 7.349], [1.854, 2.555, 6.262], [5.685, 7.286, 10.996], [3.331, 4.741, 9.712], [1.168, 5.861, 12.517], [5.038, 2.601, 9.861], [9.471, 7.399, 7.421], [5.155, 0.98, 10.05], [7.084, 4.106, 6.263], [7.9, 6.226, 12.192], [0.114, 2.11, 14.695], [4.67, 8.731, 12.814], [2.235, 3.403, 18.934], [10.009, 3.853, 6.008], [5.543, 4.683, 8.41], [0.399, 8.163, 11.509], [9.048, 10.157, 11.293], [6.897, 6.215, 10.906], [9.658, 8.951, 16.994], [8.147, 6.076, 13.843], [2.164, 1.002, 8.4], [0.889, 6.247, 14.138], [2.068, 5.464, 8.823], [10.209, 2.495, 13.191], [3.671, 0.633, 10.588], [6.513, 0.811, 11.02], [8.352, 6.4, 8.053], [6.032, 5.204, 6.937], [10.206, 9.215, 9.194], [9.324, 3.293, 22.867], [1.819, 10.154, 22.248], [10.102, 0.495, 18.749], [10.154, 5.129, 20.896], [6.048, 9.487, 14.996], [7.734, 3.568, 18.144], [3.261, 8.554, 22.696], [5.984, 5.642, 16.294], [7.669, 4.362, 20.889], [6.096, 10.326, 18.178], [9.903, 8.637, 24.511], [5.788, 3.721, 21.516], [1.849, 1.559, 24.173], [3.03, 1.517, 22.51], [3.695, 5.054, 18.901], [4.997, 5.688, 21.635], [6.025, 7.586, 16.187], [4.078, 3.336, 22.662], [8.636, 1.374, 22.662], [8.911, 8.178, 18.707], [7.247, 8.754, 17.42], [6.76, 4.71, 23.407], [5.852, 0.057, 21.539], [2.297, 10.225, 19.093], [9.715, 6.987, 22.625], [7.162, 7.7, 24.438], [5.886, 6.574, 23.486], [4.766, 8.951, 17.376], [9.83, 10.129, 22.371], [1.454, 3.509, 22.373], [1.93, 8.605, 24.326], [6.717, 1.988, 22.13], [4.771, 6.794, 19.028], [0.576, 6.88, 24.086], [1.673, 6.769, 22.388], [10.116, 3.437, 18.812], [6.15, 7.452, 20.418], [2.36, 5.078, 20.658], [1.842, 4.984, 24.396], [3.255, 1.596, 19.011], [1.738, 2.436, 14.88], [5.202, 3.146, 14.866], [8.555, 1.809, 18.908], [6.999, 0.847, 19.779], [8.669, 5.197, 22.627], [7.494, 6.602, 19.042], [0.878, 3.49, 20.417], [2.826, 8.119, 20.752], [0.488, 0.022, 20.555], [2.973, 5.13, 22.687], [0.461, 3.342, 24.067], [2.219, 6.669, 18.685], [8.332, 8.497, 23.033], [9.845, 1.377, 24.355], [3.374, 8.402, 18.731], [7.755, 8.805, 20.403], [4.747, 1.234, 17.644], [7.329, 10.29, 23.03], [1.056, 6.809, 20.32], [9.866, 5.168, 24.408], [5.22, 9.337, 19.851], [5.346, 8.345, 22.249], [7.383, 6.838, 22.018], [9.616, 1.683, 20.862], [3.891, 6.72, 23.748], [4.257, 10.478, 22.934], [3.436, 4.428, 17.025], [1.81, 1.656, 20.725], [8.675, 4.983, 19.27], [4.358, 1.277, 20.778], [4.889, 3.686, 19.709], [0.637, 10.227, 23.96], [10.42, 3.352, 11.367], [0.08, 8.608, 20.02], [7.443, 3.355, 15.956], [7.655, 4.55, 14.122], [3.708, 1.627, 15.535], [4.446, 6.011, 13.027], [10.326, 0.554, 15.178], [6.38, 2.402, 13.133], [1.272, 3.718, 16.832], [3.36, 9.778, 14.845], [1.601, 7.729, 14.402], [9.766, 6.234, 14.176], [7.691, 0.947, 17.248], [2.196, 8.605, 16.867], [7.464, 7.286, 14.691], [8.262, 10.121, 15.542], [7.582, 1.574, 14.543], [4.192, 5.138, 15.055], [0.835, 10.301, 17.077], [2.177, 1.596, 17.202]]}, "structure_after_r2SCAN": {"cell_angstrom": [10.5, 10.5, 30.0], "elements": "O O Si Si Si O O O Si O O Si O O Si O Si O Si Si O O O O O Si O Si O O O O Si O Si Si O O Si O O O O Si O O O O O O Si O O Si O O O O O O Si O Si O Si Si O O O Si Si O O O O O O O Hf O O Hf O Hf O Hf Hf O Hf O Hf Hf O O Hf O O O Hf O O O O O O Hf O O Hf O O Hf O O Hf O Hf O Hf O Hf Hf Hf O Hf O Hf O O O Hf O O O O O O O O O Hf O O Hf Ho O Ho O Ho O O Ho Ho O O O O O O Ho O Ho Ho O", "tags": "11100011100110011011101000011110000000100010011110101111001111101011100022111121112122111221121122212221122111211111211112212211121212112211111211111111111111111111", "positions_angstrom": [[1.197, 0.028, 10.782], [8.736, 2.296, 10.398], [10.417, 9.566, 10.729], [5.177, 0.056, 7.228], [10.236, 8.836, 7.613], [8.065, 0.122, 8.927], [4.619, 0.994, 13.306], [9.593, 3.161, 15.585], [4.619, 9.938, 13.718], [1.141, 4.42, 8.007], [4.697, 5.555, 6.047], [1.337, 6.985, 11.264], [3.816, 7.469, 15.189], [2.021, 5.082, 5.642], [1.091, 3.98, 6.441], [1.618, 2.544, 10.498], [2.539, 8.447, 15.129], [6.965, 6.523, 7.19], [8.129, 0.82, 10.4], [4.868, 4.235, 9.764], [1.043, 6.167, 9.855], [5.476, 10.496, 8.79], [7.845, 6.582, 9.605], [4.266, 1.364, 6.828], [8.49, 2.088, 7.198], [3.159, 6.142, 6.173], [2.283, 10.496, 5.857], [4.321, 7.374, 11.904], [2.852, 7.494, 11.159], [1.452, 5.377, 14.99], [5.994, 4.778, 10.859], [9.384, 10.019, 6.817], [2.674, 8.983, 6.371], [4.204, 9.258, 6.948], [2.622, 1.268, 6.841], [8.585, 3.684, 6.854], [8.774, 4.814, 8.034], [2.877, 6.382, 7.76], [2.163, 1.109, 10.059], [6.706, 0.15, 6.621], [2.934, 7.616, 5.489], [1.292, 8.655, 7.202], [9.74, 6.627, 18.438], [8.154, 0.487, 7.349], [1.854, 2.555, 6.262], [5.518, 7.292, 10.763], [3.31, 4.756, 9.715], [0.989, 5.87, 12.403], [4.998, 2.62, 9.859], [9.471, 7.399, 7.421], [5.145, 0.996, 10.035], [7.084, 4.106, 6.263], [7.718, 6.432, 12.134], [-0.138, 2.225, 14.454], [4.56, 8.85, 12.547], [1.939, 3.567, 18.653], [10.009, 3.853, 6.008], [5.543, 4.683, 8.41], [0.265, 8.177, 11.475], [9.046, 10.27, 11.278], [6.784, 6.283, 10.836], [9.392, 9.1, 16.728], [7.94, 6.201, 13.761], [2.164, 1.002, 8.4], [0.672, 6.34, 13.997], [2.068, 5.464, 8.823], [9.966, 2.622, 12.95], [3.663, 0.644, 10.561], [6.525, 0.897, 10.979], [8.352, 6.4, 8.053], [6.032, 5.204, 6.937], [10.206, 9.215, 9.194], [9.018, 3.451, 22.56], [1.512, 10.312, 21.942], [9.799, 0.625, 18.454], [9.846, 5.298, 20.585], [5.819, 9.624, 14.757], [7.45, 3.719, 17.858], [2.955, 8.712, 22.39], [5.683, 5.79, 16.096], [7.372, 4.511, 20.575], [5.809, 10.505, 17.888], [9.597, 8.796, 24.205], [5.493, 3.877, 21.232], [1.543, 1.717, 23.867], [2.724, 1.676, 22.204], [3.418, 5.207, 18.612], [4.701, 5.854, 21.318], [5.757, 7.73, 15.996], [3.772, 3.494, 22.356], [8.329, 1.533, 22.356], [8.639, 8.349, 18.441], [6.979, 8.95, 17.176], [6.453, 4.868, 23.101], [5.552, 0.211, 21.248], [2.008, 10.385, 18.795], [9.409, 7.146, 22.319], [6.855, 7.859, 24.132], [5.58, 6.732, 23.18], [4.483, 9.136, 17.083], [9.523, 10.287, 22.065], [1.148, 3.668, 22.067], [1.624, 8.764, 24.02], [6.409, 2.143, 21.831], [4.498, 6.964, 18.706], [0.269, 7.038, 23.78], [1.366, 6.928, 22.082], [9.83, 3.588, 18.504], [5.848, 7.615, 20.13], [2.062, 5.241, 20.351], [1.535, 5.143, 24.09], [2.965, 1.772, 18.72], [1.483, 2.566, 14.62], [4.968, 3.254, 14.656], [8.275, 1.967, 18.63], [6.716, 1.003, 19.482], [8.362, 5.356, 22.321], [7.211, 6.785, 18.755], [0.569, 3.651, 20.12], [2.532, 8.277, 20.446], [0.196, 0.181, 20.264], [2.666, 5.288, 22.381], [0.155, 3.5, 23.761], [1.944, 6.823, 18.369], [8.025, 8.655, 22.727], [9.539, 1.535, 24.048], [3.089, 8.566, 18.442], [7.464, 8.971, 20.156], [4.446, 1.389, 17.336], [7.022, 10.449, 22.724], [0.768, 6.957, 20.004], [9.559, 5.326, 24.101], [4.934, 9.5, 19.546], [5.039, 8.504, 21.943], [7.075, 6.989, 21.721], [9.324, 1.851, 20.558], [3.585, 6.879, 23.442], [3.95, 10.636, 22.628], [3.198, 4.483, 16.771], [1.507, 1.82, 20.414], [8.375, 5.152, 18.962], [4.055, 1.433, 20.478], [4.588, 3.832, 19.426], [0.331, 10.385, 23.654], [10.367, 3.454, 11.173], [-0.2, 8.762, 19.74], [7.211, 3.385, 15.724], [7.41, 4.685, 13.986], [3.438, 1.757, 15.274], [4.336, 6.113, 12.859], [10.069, 0.67, 14.923], [6.128, 2.563, 12.948], [1.014, 3.824, 16.582], [3.131, 9.899, 14.536], [1.37, 7.84, 14.149], [9.562, 6.321, 14.069], [7.411, 1.125, 16.945], [1.93, 8.776, 16.576], [7.285, 7.427, 14.604], [8.006, 10.235, 15.304], [7.358, 1.677, 14.272], [3.983, 5.249, 14.878], [0.562, 10.442, 16.816], [1.882, 1.743, 16.922]]}, "notes_on_the_results": {"known_limit": "Where our DFT code holds a lanthanide's 4f shell in the core, it uses pslibrary's PAW files with an added f projector. That projector was set by agreement with VASP, so a repeat in VASP isn't wholly independent. "}, "run_times": ["melt and quench of 2 cells with the learned potential PET-MAD, 64 runs (164 atoms): 2,412 to 5,199 s each on 4 vCPUs (AMD EPYC, Intel Xeon).", "r²SCAN relaxation in our DFT code, 128 runs (164 atoms): 117 to 1,041 s each on 16 vCPUs (AMD EPYC, Intel Xeon).", "HSE06 single point in our DFT code, 4 runs (164 atoms): 493 to 879 s each on 16 vCPUs (AMD EPYC, Intel Xeon)."]}